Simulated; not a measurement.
{"formula": "Ni2Fe3Sn(PO4)6", "space_group": "R3", "property": "orbital make-up of the electronic states", "method": {"name": "r²SCAN+U (U = 2.4 eV on Ni and 2.5 eV on Fe), with Löwdin's projections of the states", "program": "our DFT code", "known_error": "In our tests on eleven compounds of Cr to Ni, VASP's U, which acts on other orbitals than our DFT code's, gave the d states 1 to 9 points more of the valence edge, in one made the lowest empty state another band's, and moved the d states' centre up by up to 0.4 eV and the anion's p down by up to 0.6 in the five where those were compared, while another choice of orbitals often changes a share by 10 to 60% of itself."}, "notes": ["Our DFT code projects the states on free atoms' orbitals, made orthogonal by Löwdin's method, and our own script averages over energy, so counts and shares are approximate.", "A shell's centre is the mean energy of the middle 80% of its filled states, over all its element's atoms, and its marks are the means around their 10% and 90% points. Its count includes its share of the bonds, so a formally empty shell has one too.", "What a shell has below the lowest energy that is counted, as in the 2s bands of N, O and F, is left out, so its count can be short.", "Energies are from the Fermi level, and states are counted down to −12 eV, or −17 for Sn 5s. A shell may have gaps between its marks, so its centre is a mean and needn't be a level. Weight in a distant band can pull a mark far out, and the centre too.", "The U lowers the filled states of the shell that it acts on and raises the empty ones, so these figures depend on its size.", "Densities of states are of both spins, and are converged to about 5%, except beside narrow peaks and in dips. Those at the Fermi level are averaged over about 0.1 eV, so beside a steep edge they take in its tail.", "The rest of the states lies in shells that aren't named, such as most elements' outer s, or in no orbital, as between the atoms. Most metals' empty p shells aren't projected on, so their neighbours' counts and shares take in part of that weight.", "These states are calculated without spin–orbit coupling, which would split Sn 5p.", "The remaining notes are on the crystal's structure and ground state.", "r²SCAN+U can choose the wrong magnetic order, or give one to a crystal that really has none."], "caution": "The crystal's structure or ground state is in some doubt; see the notes after the results.", "structure": {"cell": {"a": 8.578, "c": 20.529}, "sites": [["Ni", "3a", 0, 0, 0], ["Ni", "3a", 0, 0, 0.4958], ["Fe", "3a", 0, 0, 0.1415], ["Fe", "3a", 0, 0, 0.3516], ["Fe", "3a", 0, 0, 0.6403], ["Sn", "3a", 0, 0, 0.8541], ["P", "9b", 0.0044, 0.2975, 0.2465], ["P", "9b", 0.0345, 0.6674, 0.4123], ["O", "9b", 0.0057, 0.7993, 0.8083], ["O", "9b", 0.0111, 0.8333, 0.4211], ["O", "9b", 0.0152, 0.2042, 0.3073], ["O", "9b", 0.0171, 0.1836, 0.9231], ["O", "9b", 0.1384, 0.4657, 0.8516], ["O", "9b", 0.1422, 0.675, 0.3527], ["O", "9b", 0.168, 0.6813, 0.7377], ["O", "9b", 0.1676, 0.4883, 0.2372]], "relaxed_in": "r²SCAN+U (U = 2.4 eV on Ni and 2.5 eV on Fe)", "starting_structure": "a calculated one from the Materials Project"}, "values": {"filled_shells": {"Ni 3d": {"electrons_per_atom": 8.2, "centre_eV": -2.88, "lower_mark_eV": -5.4, "upper_mark_eV": -1.5}, "Fe 3d": {"electrons_per_atom": 5.6, "centre_eV": -5.69, "lower_mark_eV": -7.7, "upper_mark_eV": -1.8}, "Sn 5s": {"electrons_per_atom": 0.6, "centre_eV": -8.58, "lower_mark_eV": -9.9, "upper_mark_eV": -3.8}, "Sn 5p": {"electrons_per_atom": 0.9, "centre_eV": -6.02, "lower_mark_eV": -8.8, "upper_mark_eV": -2.6}, "P 3p": {"electrons_per_atom": 1.0, "centre_eV": -5.18, "lower_mark_eV": -7.2, "upper_mark_eV": -2.4}, "O 2p": {"electrons_per_atom": 5.1, "centre_eV": -2.99, "lower_mark_eV": -7.0, "upper_mark_eV": -0.5}}, "states_at_the_fermi_level_per_eV_per_atom": 0.27, "mean_states_per_eV_per_atom_in_ranges_from_the_fermi_level": {"−1.5 to 0 eV": 0.74, "−0.3 to 0 eV": 0.45, "0 to 0.3 eV": 0.092, "0 to 1.5 eV": 0.018}, "shares_at_the_fermi_level_percent": {"O 2p": 89, "Fe 3d": 7, "Ni 3d": 2, "the rest": 2}, "states_at_the_fermi_level_per_eV_per_atom_of_its_element": {"Ni 3d": 0.076, "Fe 3d": 0.23, "Sn 5s": 0.001, "Sn 5p": 0.003, "P 3p": 0.004, "O 2p": 0.36}}, "ground_state": {"method": "r²SCAN+U", "program": "our DFT code", "energy_above_hull_meV_per_atom": 46, "magnetic_order": "ferromagnetic", "kind_of_order_is_decided_in_this_method": false}, "notes_on_the_results": {"notes": ["Within 1.5 eV of the Fermi level the density of states, per eV and atom and averaged over about 0.1 eV, is highest (1.17) at −0.60 eV. It stays above half of that from −0.88 to −0.23 eV. Within 1.5 eV of the Fermi level it is lowest (0.000) at +1.45 eV.", "The remaining notes are on the crystal's structure and ground state.", "The magnetic order is undecided, since the lowest states are too close to rank with confidence.", "The electrons with a U may settle in several states, and this is the lowest that a search found in this cell.", "The ground state's Fermi level lies about 0.1 eV below a gap of about 2.6 eV, with 1 hole between them for every 36 atoms. A functional without exact exchange, or a high symmetry, can spread out a carrier that the real crystal traps.", "The crystal comes out as a metal with its U, which suits insulators: a U favours moments, and an order of charges or orbitals that would open a gap can be missed."]}, "run_times": {"this_property": ["Our DFT code, r²SCAN+U single point with density of states (36 atoms, 5×5×5 k-mesh, 10×10×10 k-mesh for the density of states, spin-polarised): 16 min on 16 vCPUs (AMD EPYC)."]}}